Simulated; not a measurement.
{"formula": "Ba3RhSn3", "space_group": "C2/m", "property": "electric field gradients and quadrupole couplings", "method": {"name": "r²SCAN", "program": "dft", "known_error": "In our tests on 74 crystals, 83 quadrupole couplings of various elements lay typically 10% from the measured ones, and within 25% four times in five, though small ones can be far off."}, "notes": ["The gradients are for atoms at rest. Vzz is the tensor's principal value of largest size. A coupling is the size of eQVzz/h, for the isotope's tabulated quadrupole moment Q (Stone, IAEA, INDC(NDS)-0833, 2021). A site's number counts its element's sites in the structure's order.", "Spin–orbit coupling is left out, which can move the gradients at and beside Sn. In our tests it moved some heavy elements' by next to nothing, and Bi's in Bi₂Se₃ by over half."], "caution": "Some of these results are doubtful; see the notes after them.", "values": {"sites": {"Ba1": {"Vzz_1e21_V_per_m2": 5.92, "asymmetry": 0.83, "Vzz_axis": "at 89° to its shortest bond (to Rh)", "isotope": "137Ba", "quadrupole_coupling_size_MHz": 33.8, "highest_NQR_line_MHz": 18.7}, "Ba2": {"Vzz_1e21_V_per_m2": -2.96, "asymmetry": 0.39, "Vzz_axis": "at 58° to its shortest bond (to Sn)", "isotope": "137Ba", "quadrupole_coupling_size_MHz": 16.9, "highest_NQR_line_MHz": 8.66}, "Ba3": {"Vzz_1e21_V_per_m2": -4.34, "asymmetry": 0.22, "Vzz_axis": "towards a neighbouring Sn", "isotope": "137Ba", "quadrupole_coupling_size_MHz": 24.8, "highest_NQR_line_MHz": 12.5}, "Rh": {"Vzz_1e21_V_per_m2": 6.41, "asymmetry": 0.14}, "Sn1": {"Vzz_1e21_V_per_m2": -8.08, "asymmetry": 0.93}, "Sn2": {"Vzz_1e21_V_per_m2": -18.5, "asymmetry": 0.88}, "Sn3": {"Vzz_1e21_V_per_m2": 18.4, "asymmetry": 0.11}}}, "structure": {"cell": {"a": 12.507, "b": 4.973, "c": 16.336, "beta": 109.46}, "sites": [["Ba", "4i", 0.009, 0, 0.3882], ["Ba", "4i", 0.1003, 0, 0.918], ["Ba", "4i", 0.2436, 0, 0.2336], ["Rh", "4i", 0.2639, 0, 0.6053], ["Sn", "4i", 0.3101, 0, 0.4567], ["Sn", "4i", 0.3948, 0, 0.922], ["Sn", "4i", 0.4488, 0, 0.7538]], "relaxed_in": "r²SCAN", "starting_structure": "a calculated one from the Alexandria database"}, "ground_state": {"method": "r²SCAN", "program": "dft", "energy_above_hull_meV_per_atom": 64, "magnetic_order": "none"}, "notes_on_the_results": {"notes": ["At Rh, Sn1, Sn2 and Sn3, a coarser mesh of k-points may change the gradient by up to a quarter, or by 0.04 × 10²¹ V/m² where it is small.", "Where the asymmetry is near 1, Vzz's sign and axis say little."]}, "run_times": {"this_property": ["r²SCAN single point with electric field gradients, 2 runs (14 atoms): 14 s (225 k-points) and 23 s (432 k-points) on 16 vCPUs (AMD EPYC)."]}}